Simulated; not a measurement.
{"formula": "NaPuWO4(SeO4)", "space_group": "I-4", "property": "effective masses", "method": {"name": "r²SCAN without spin–orbit coupling or phonons, as the bare bands' conductivity masses, averaged over each edge's carriers at 300 K", "program": "The DFT code and BoltzTraP2 26.3.1"}, "notes": ["A carrier's mass is the harmonic mean over directions.", "The distance to the next band is the least at one k-point, among the states within 0.1 eV of the edge.", "The masses are averaged over magnetic domains.", "A density-of-states mass is that of one band with both spins which would hold as many carriers.", "The moments are held in their order, which a real crystal may have lost at 300 K. Another order, even of nearly the same energy, can halve or double a heavy mass.", "Values are capped at 50 mₑ. A heavier mass is only rough, and the interpolation's noise can make it far too light.", "In reality an actinide's 5f bands are much changed by spin–orbit coupling and by correlation, which are left out, so the figures for any edge that is made of them are only a rough guide.", "The remaining notes are on the crystal's structure and ground state.", "A partly filled 5f shell has several states in r²SCAN, and a calculation can end in one that is up to 0.1 eV per atom above the lowest, with another gap and another ranking of the magnetic orders.", "r²SCAN puts the filled 5f levels of plutonium too high and the empty ones too low, so the real gap may be much wider than r²SCAN's, as it was by 1.5 to 2 eV in our tests of three dioxides.", "With spin–orbit coupling a gap in r²SCAN is usually too narrow, so it needn't be nearer the real one than the gap without.", "r²SCAN can choose the wrong magnetic order, or give one to a crystal that really has none."], "caution": "Some of these results are doubtful; see the notes after them.", "structure": {"cell": {"a": 5.239, "c": 11.532}, "sites": [["Na", "2a", 0, 0, 0], ["Pu", "2c", 0, 0.5, 0.25], ["W", "2b", 0, 0, 0.5], ["Se", "2d", 0, 0.5, 0.75], ["O", "8g", 0.1314, 0.2524, 0.4146], ["O", "8g", 0.1439, 0.7204, 0.8291]], "relaxed_in": "r²SCAN", "starting_structure": "a calculated one from the Open Quantum Materials Database"}, "values": {"electron_mass_mₑ": 2.7, "electron_masses_by_direction_mₑ": {"in the ab plane": 1.9, "along c": 10}, "electron_density_of_states_mass_mₑ": 1.8, "effective_density_of_conduction_states_at_300_K_per_cm3": 6e+19, "conduction_bottom_at": "Γ", "distance_to_the_next_conduction_band_of_its_spin_eV": 0.21, "distance_to_the_conduction_bottom_of_the_other_spin_eV": 0.87, "hole_mass_mₑ": 24, "hole_masses_by_direction_mₑ": {"in the ab plane": 16, "along c": "over 50"}, "hole_density_of_states_mass_mₑ": 13, "effective_density_of_valence_states_at_300_K_per_cm3": 1.2e+21, "valence_top_at": "Γ", "distance_to_the_next_valence_band_of_its_spin_eV": 0.17, "distance_to_the_valence_top_of_the_other_spin_eV": "over 3"}, "ground_state": {"method": "r²SCAN", "program": "dft", "energy_above_hull_meV_per_atom": 72, "magnetic_order": "ferromagnetic", "kind_of_order_is_decided_in_this_method": false}, "notes_on_the_results": {"notes": ["Spin–orbit coupling, which is left out, takes much of r²SCAN's gap, so the real masses may be far from these, and even several times lighter.", "Holes, whose edge lies at Γ: 16.3 mₑ in the ab plane and 620 along c, with a harmonic mean of 24.1. Their density-of-states mass, that of one band with both spins which would hold as many carriers as all their valleys do, is 13.2 mₑ. At the edge's own wavevector, the next band of its spin lies 0.28 eV lower. Among the states within 0.1 eV of the edge, that vertical distance falls to about 0.17 eV. The other spin's edge lies about 3.11 eV lower.", "The gap of these bands, 0.57 eV, is well under HSE06's, 2.93, so their edges may be other states than the real ones, or have other shapes.", "The remaining notes are on the crystal's structure and ground state.", "The ground state's moments on plutonium are the spins alone, without the orbital moments that spin–orbit coupling brings. The real moments on plutonium, and their order, may be quite different, or they may vanish.", "The magnetic order is undecided, since the lowest states are too close to rank with confidence.", "A distortion to a lower symmetry strains the crystal by up to 0.2% and shifts atoms by up to 0.01 Å, which is averaged out in the structure that is given."], "on_the_method": {"known_error": "We have no test on magnets or on bands as narrow as its holes', whose masses depend strongly on the functional, and whose real carriers often hop as small polarons."}}, "run_times": {"this_property": ["r²SCAN single point with band energies, 5 runs (12 atoms, 245 k-points, spin-polarised): from 46 s (bands at 89 k-points) to 2.1 min (bands at 320 k-points) on 16 vCPUs (Intel Xeon), summing to 8.2 min.", "BoltzTraP2, band interpolation and Boltzmann transport (12 atoms, 4 bands, 409 irreducible k-points): 6 s on 4 vCPUs (AMD EPYC).", "Together these used 2.2 vCPU-hours."]}}